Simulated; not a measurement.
{"material": "amorphous Sb₅₀S₅₀", "family": "infrared chalcogenide glasses", "design": {"base": "Sb", "second": "S", "second_percent": 50, "third": null, "third_percent": 0, "fourth": null, "fourth_percent": 0}, "nominal_atomic_percent": {"S": 50.0, "Sb": 50.0}, "method": "One cell of this glass, which learned potentials quenched from the melt and DFT then relaxed. One cell's values scatter about the glass's. The melts were cooled under a load, which was chosen to bring six trial glasses near their measured densities. So fast a quench leaves more disorder than a real glass has, and the composition may really crystallise or unmix. VASP then calculated the cells in r²SCAN+rVV10 at one k-point, without spin. A cell counts as relaxed if no force is over 0.15 eV/Å. A learned potential proposes how the ions follow a strain or a field, and directions in which it slides are pinned. That can leave one cell's modulus a fifth too high. The moduli are Voigt's averages, an upper bound. Neighbours are counted within 0.4 Å of the sum of their covalent radii but not across four-membered rings, and their means are over the atoms. The mean bond length averages each kind of bond's median. The formation energy is from the elements' crystals and molecules, whose runs had their own cutoff and k-meshes, with no correction. The electrons' responses are plain r²SCAN's. The spectrum is of independent electrons on a finer mesh, with the empty bands raised by HSE06's shift. Tauc's line is fitted where α is 100,000 to 400,000 per cm. The index is at 1550 nm, from that spectrum alone. The index leaves out the defects' absorption, below the Tauc gap or under 0.25 eV in r²SCAN. A nearly gapless cell's index can be a fifth from the others'.", "check_against_measurements": {"summary": "Against measurements on chalcogenide films and glasses, this method's mean error, and its root-mean-square error in a change, were: density 3% low and 4% (32 cases, and 1 with no value); Young's modulus 14% low and 20% (32 cases); index 7% high and 11% (18 cases); dielectric constant κ 4% high and 24% (8 cases, and 2 with no value); Tauc gap 22% low and 29% (27 cases). Over amorphous materials of all sorts, they were 1% high and 2% for 50 bond lengths, and 1% high and 13% for 53 coordination numbers. Between like materials the Tauc gap did no better than predicting no change. There were too few cases to judge dielectric constant κ. No formation energy or thermal conductivity was compared.", "properties": {"density": {"bar": "met", "least_change_taken_as_resolved": "10%"}, "Young's modulus": {"bar": "missed, with an error in a change of 20%, against a bar of 13% and 44% for predicting no change", "least_change_taken_as_resolved": "22%"}, "refractive index": {"bar": "missed, with an error in a change of 11%, against a bar of 3.5% and 22% for predicting no change", "least_change_taken_as_resolved": "13%"}, "mean bond length": {"bar": "missed, with an error in a change of 2.7% among films, against a bar of 2% and 22% for predicting no change", "least_change_taken_as_resolved": "4%"}, "mean coordination number": {"bar": "missed, with an error in a change of 13% (15% among films), against a bar of 10% and 69% for predicting no change", "least_change_taken_as_resolved": "17%"}}, "failed": {"Tauc gap, between like materials": "an error in a change of 29%, against a bar of 9% and 24% for predicting no change"}}, "atoms_in_the_cell": {"S": 50, "Sb": 50}, "density_g_per_cm3": 4.375, "youngs_modulus_gpa": 20.406, "mean_coordination": 2.52, "mean_bond_length_angstrom": 2.569, "formation_energy_ev_per_atom": -0.141, "refractive_index": 3.107, "tauc_gap_ev": 1.193, "bulk_modulus_gpa": 17.146, "shear_modulus_gpa": 7.838, "electronic_dielectric_constant": 9.61, "hse06_gap_between_levels_at_gamma_ev": 1.489, "failures": [], "structure_from_the_learned_potential": {"cubic_cell_side_angstrom": 14.195, "positions_angstrom": {"S": [[10.017, 14.022, 3.318], [5.826, 2.82, 1.349], [5.012, 7.331, 10.307], [13.995, 8.587, 9.462], [1.566, 3.665, 6.426], [10.016, 7.006, 4.181], [13.187, 12.656, 5.162], [1.691, 7.373, 6.236], [4.184, 4.78, 4.024], [14.041, 12.744, 13.632], [2.84, 1.517, 3.816], [6.274, 13.947, 2.319], [0.637, 9.154, 1.52], [8.534, 1.754, 13.431], [12.93, 3.293, 8.852], [7.032, 13.496, 5.458], [4.91, 1.933, 6.886], [11.73, 6.579, 1.008], [1.143, 2.25, 11.0], [4.498, 11.261, 4.181], [1.894, 0.109, 7.974], [1.966, 5.661, 9.393], [2.047, 10.877, 7.432], [5.444, 4.202, 9.499], [12.686, 8.908, 5.968], [13.546, 1.827, 3.325], [7.623, 4.036, 4.348], [4.856, 8.904, 7.295], [8.283, 8.0, 0.427], [9.095, 4.629, 1.291], [8.139, 7.792, 11.05], [2.199, 7.829, 12.186], [11.425, 8.019, 11.894], [8.938, 13.483, 8.644], [3.311, 13.246, 0.576], [8.149, 10.422, 7.51], [4.105, 7.975, 1.538], [7.071, 11.277, 11.076], [5.176, 12.612, 8.15], [13.285, 5.562, 4.597], [11.762, 0.971, 11.809], [6.305, 5.448, 12.896], [0.128, 12.129, 10.378], [1.122, 5.594, 0.796], [6.95, 8.544, 4.58], [5.86, 10.774, 0.711], [4.161, 1.95, 12.697], [1.06, 1.915, 0.397], [10.616, 10.179, 3.21], [13.334, 4.961, 12.315]], "Sb": [[6.214, 7.973, 12.525], [13.502, 1.126, 9.868], [2.369, 8.143, 9.732], [11.47, 0.226, 1.368], [7.203, 8.23, 7.055], [10.793, 12.346, 5.803], [10.866, 12.602, 12.01], [12.093, 8.21, 3.578], [2.995, 2.05, 9.06], [10.157, 5.357, 7.186], [8.308, 2.322, 1.618], [10.521, 2.904, 8.545], [5.739, 13.13, 0.06], [9.463, 12.63, 0.297], [11.157, 12.439, 8.642], [2.923, 12.384, 9.19], [7.345, 1.816, 7.513], [13.713, 7.033, 13.732], [13.54, 6.767, 6.803], [7.343, 4.653, 6.755], [4.149, 5.253, 11.307], [5.493, 2.686, 3.941], [11.101, 10.309, 0.786], [7.575, 6.315, 2.279], [6.848, 11.894, 3.557], [5.108, 5.25, 0.955], [3.046, 5.517, 7.116], [1.814, 3.77, 3.961], [4.537, 8.866, 4.829], [1.832, 7.268, 2.42], [9.992, 6.583, 13.42], [10.687, 2.983, 12.988], [4.635, 13.689, 6.053], [3.343, 10.353, 1.093], [9.178, 10.029, 11.346], [10.955, 4.74, 4.484], [13.945, 10.721, 8.289], [2.968, 10.194, 12.404], [13.208, 12.073, 1.693], [1.189, 0.407, 2.296], [4.782, 0.501, 10.765], [9.581, 4.49, 10.77], [10.182, 9.688, 8.677], [10.393, 1.007, 5.489], [2.172, 0.474, 12.899], [12.095, 6.007, 10.49], [8.262, 13.437, 10.986], [0.11, 10.653, 12.365], [13.299, 0.884, 5.603], [6.916, 2.405, 10.329]]}}, "structure_relaxed_by_dft": {"cubic_cell_side_angstrom": 14.292, "positions_angstrom": {"S": [[10.123, 0.103, 3.286], [5.951, 2.843, 1.218], [4.942, 7.43, 10.226], [14.046, 8.753, 9.625], [1.694, 3.783, 6.474], [10.005, 7.036, 4.234], [13.25, 12.799, 5.277], [1.545, 7.507, 6.166], [4.26, 4.751, 3.959], [14.096, 12.803, 13.875], [2.788, 1.507, 3.862], [6.166, 14.05, 2.274], [0.71, 8.97, 1.734], [9.159, 1.696, 13.692], [12.934, 3.614, 8.933], [7.081, 13.508, 5.448], [5.008, 1.952, 6.733], [12.038, 6.44, 1.12], [1.223, 2.386, 10.965], [4.471, 11.343, 4.08], [1.902, 0.086, 7.965], [1.934, 5.811, 9.344], [2.032, 10.937, 7.511], [5.228, 4.2, 9.465], [12.51, 8.886, 6.217], [13.595, 1.888, 3.426], [7.666, 3.9, 4.48], [4.894, 8.954, 7.175], [8.495, 7.957, 0.581], [9.272, 4.599, 1.503], [8.346, 7.031, 10.167], [2.175, 7.924, 12.241], [11.297, 8.132, 12.219], [9.056, 13.748, 8.804], [3.203, 13.214, 0.408], [8.133, 10.522, 7.692], [4.223, 8.004, 1.332], [7.011, 11.747, 11.235], [5.212, 12.816, 8.226], [13.227, 5.474, 4.92], [12.08, 1.092, 11.822], [6.321, 5.22, 12.751], [0.117, 12.33, 10.472], [1.281, 5.587, 0.488], [7.075, 8.819, 4.512], [5.839, 10.851, 0.62], [4.08, 1.889, 12.751], [1.069, 1.976, 0.435], [10.828, 10.209, 3.323], [13.508, 5.231, 12.173]], "Sb": [[6.879, 7.734, 11.861], [13.535, 1.407, 9.853], [2.287, 8.285, 9.789], [11.746, 14.252, 1.41], [7.285, 8.351, 6.991], [10.839, 12.496, 5.893], [10.744, 12.382, 12.196], [12.18, 8.18, 3.806], [2.956, 2.043, 9.089], [9.996, 5.484, 7.388], [8.422, 2.285, 1.655], [10.532, 3.055, 8.789], [5.633, 13.223, 0.001], [9.598, 12.519, 0.509], [11.178, 12.515, 8.754], [2.934, 12.518, 9.213], [7.352, 1.893, 7.587], [13.888, 7.137, 13.821], [13.595, 6.82, 7.011], [7.259, 4.701, 6.815], [4.126, 5.376, 11.343], [5.543, 2.641, 3.878], [11.247, 10.192, 0.882], [7.629, 6.304, 2.281], [6.818, 11.988, 3.461], [5.283, 5.224, 0.756], [3.039, 5.777, 7.089], [1.888, 3.814, 4.005], [4.647, 8.937, 4.718], [2.058, 7.075, 2.276], [10.196, 6.488, 13.796], [11.361, 3.006, 13.227], [4.702, 13.77, 6.048], [3.355, 10.353, 1.081], [8.923, 10.202, 11.647], [10.874, 4.769, 4.73], [14.039, 10.889, 8.41], [2.901, 10.293, 12.491], [13.403, 11.859, 1.817], [1.085, 0.477, 2.353], [4.785, 0.496, 10.818], [9.739, 4.392, 11.254], [10.08, 9.794, 9.001], [10.485, 1.079, 5.56], [2.031, 0.501, 12.974], [11.883, 6.284, 10.636], [8.407, 13.765, 11.162], [0.04, 10.807, 12.435], [13.392, 0.926, 5.723], [6.785, 2.53, 10.399]]}}, "run_times": ["melt and quench on a learned NEP in LAMMPS, and an anneal on PET-MAD-S 1.6, 6 runs (100 atoms): 814 to 1,102 s each on 4 vCPUs (AMD EPYC, Intel Xeon).", "r²SCAN+rVV10 relaxation in VASP, 6 runs (100 atoms): 351 to 1,582 s each on 16 vCPUs (AMD EPYC, Intel Xeon).", "r²SCAN response to a field in VASP, 2 runs (100 atoms): 2,236 to 2,922 s each on 16 vCPUs (AMD EPYC, Intel Xeon).", "r²SCAN+rVV10 force constants in VASP (100 atoms): 674 s on 16 vCPUs (AMD EPYC).", "r²SCAN+rVV10 elastic constants in VASP, 6 runs (100 atoms): 563 to 1,477 s each on 16 vCPUs (AMD EPYC, Intel Xeon).", "HSE06 levels in VASP, 4 runs (100 atoms): 160 to 279 s each on 16 vCPUs (AMD EPYC, Intel Xeon).", "r²SCAN optical spectrum in VASP, 4 runs (100 atoms): 422 to 611 s each on 16 vCPUs (AMD EPYC, Intel Xeon).", "r²SCAN response to a field in VASP, with no result, 2 runs: 4,004 to 4,730 s each on 16 vCPUs (AMD EPYC)."]}